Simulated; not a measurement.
{"formula": "SbAsO3", "space_group": "P2_1/c", "property": "Seebeck coefficient against doping and temperature", "of": {"carriers": "electrons"}, "method": {"name": "Boltzmann equation at a constant relaxation time, on r²SCAN's bands with spin–orbit coupling and without rVV10", "program": "The DFT code and BoltzTraP2 26.3.1", "known_error": "In our only tests with gaps over 1 eV in r²SCAN, on three oxides and TiCoSb, whose gaps reach 2.2 eV, it fell short of all 14 measured coefficients, typically by a third. Our checks add no k-points between the lines that a note describes, so a value can occasionally be off by several times what they show, above all where many bands cross near an edge, as in a supercell."}, "notes": ["Each mass is that of one parabolic band with as many electrons and the same conductivity or Seebeck coefficient.", "The values without an axis are for grains of all orientations side by side. In so low a symmetry the axes are the conductivity's principal ones, which are found anew at each doping and temperature.", "While one sign of carrier conducts, the coefficient depends on how the relaxation time changes with energy, and not on its length. The second set of values has scattering in proportion to the density of states, which in doped crystals missed measurements by more, nearly always falling short, and sometimes had the wrong sign.", "The highest power factor is sought among the dopings of 10¹⁷ to 10²¹ per cm³ that give the coefficient the carriers' own sign, and leave the Fermi level within 0.5 eV of the gap.", "Doping only moves the Fermi level in the static crystal's bands, which is crude at 10²¹ per cm³. Phonon drag and polarons are left out, and whether the crystal can be so doped or so heated isn't calculated.", "The remaining notes are on the crystal's structure and ground state.", "The gap in r²SCAN+rVV10 is typically 20 to 30% too narrow, by our tests."], "values": {"net_doping_per_cm3": [1e+18, 1e+19, 1e+20, 1e+21], "seebeck_coefficient_microvolt_per_K": {"300 K": [-563, -367, -184, -56], "600 K": [-665, -468, -274, -108], "900 K": [-722, -524, -327, -147]}, "seebeck_coefficient_with_scattering_by_density_of_states_microvolt_per_K": {"300 K": [-501, -305, -121, -19], "600 K": [-594, -396, -204, -53], "900 K": [-654, -456, -260, -90]}, "seebeck_coefficient_by_axis_microvolt_per_K": {"best conducting": {"300 K": [-558, -361, -177, -69], "600 K": [-652, -454, -260, -131], "900 K": [-743, -545, -350, -168]}, "second": {"300 K": [-556, -360, -178, -46], "600 K": [-669, -472, -283, -91], "900 K": [-705, -507, -310, -129]}, "third": {"300 K": [-586, -389, -204, -50], "600 K": [-680, -482, -282, -93], "900 K": [-712, -514, -316, -130]}}, "conductivity_over_relaxation_time_1e18_per_ohm_m_s": {"300 K": [0.025, 0.25, 2.4, 16], "600 K": [0.02, 0.19, 1.9, 14], "900 K": [0.016, 0.15, 1.5, 13]}, "conductivity_over_relaxation_time_by_axis_1e18_per_ohm_m_s": {"best conducting": {"300 K": [0.031, 0.31, 2.9, 20], "600 K": [0.022, 0.22, 2.1, 18], "900 K": [0.018, 0.18, 1.8, 17]}, "second": {"300 K": [0.028, 0.28, 2.6, 17], "600 K": [0.021, 0.21, 2.1, 15], "900 K": [0.016, 0.16, 1.6, 12]}, "third": {"300 K": [0.016, 0.16, 1.6, 12], "600 K": [0.015, 0.15, 1.5, 10], "900 K": [0.012, 0.12, 1.2, 8.9]}}, "fermi_level_above_the_conduction_band_bottom_eV": {"300 K": [-0.1, -0.04, 0.03, 0.16], "600 K": [-0.28, -0.16, -0.03, 0.14], "900 K": [-0.47, -0.29, -0.11, 0.1]}, "conductivity_mass_in_electron_masses": {"300 K": [1.1, 1.1, 1.2, 1.7], "600 K": [1.4, 1.4, 1.5, 2.0], "900 K": [1.8, 1.8, 1.9, 2.2]}, "seebeck_mass_in_electron_masses": {"300 K": [1.7, 1.7, 1.8, 1.9], "600 K": [1.9, 1.9, 1.9, 2.0], "900 K": [2.0, 2.0, 2.0, 2.0]}, "highest_power_factor_over_relaxation_time_1e10_W_per_m_K2_s": {"300 K": 8.6, "600 K": 19, "900 K": 28}, "doping_at_that_power_factor_per_cm3": {"300 K": 2e+20, "600 K": 4e+20, "900 K": 7e+20}, "seebeck_coefficient_at_that_power_factor_microvolt_per_K": {"300 K": -132, "600 K": -161, "900 K": -172}, "gap_of_these_bands_eV": 3.78}, "structure": {"cell": {"a": 4.553, "b": 13, "c": 6.735, "beta": 127.26}, "sites": [["Sb", "4e", 0.1846, 0.1444, 0.1772], ["As", "4e", 0.2801, 0.094, 0.7442], ["O", "4e", 0.0162, 0.5935, 0.6658], ["O", "4e", 0.1369, 0.2102, 0.5687], ["O", "4e", 0.3452, 0.6396, 0.4526]], "relaxed_in": "r²SCAN+rVV10", "starting_structure": "a measured one from the Crystallography Open Database"}, "ground_state": {"method": "r²SCAN+rVV10", "program": "dft", "energy_above_hull_meV_per_atom": 0, "magnetic_order": "none"}, "notes_on_the_results": {"notes": ["The bands have a gap of 3.78 eV, against a gap of 3.82 eV without spin–orbit coupling.", "The sums count the calculated bands' states within 1.2 eV of the band edges, with BoltzTraP2's limit on the Fermi function's argument (fd._FD_XMAX) set to 60. For the second set, our script finds the mean squared velocity at each energy in bins of 0.005 meV, on up to eight randomly shifted k-meshes.", "BoltzTraP2 interpolated the bands from 1,224 k-points that symmetry leaves distinct, and misses further points near the edges by about 1 meV. The crystal's lattice planes lie up to 13.0 Å apart, so each k-point near a band edge was put on a line of 16 across the zone, at right angles to those planes. As a check, the sums were repeated with lines of half as many, and with a Fourier series that is smoother from one line to the next, each time with other random shifts. That changes the given tables of Seebeck coefficients and conductivities by 3% or less, with a coefficient's size taken as at least 86 μV/K and at most 500."]}, "run_times": {"this_property": ["r²SCAN single point (20 atoms, 30 k-points): 13 s on 4 vCPUs (AMD EPYC).", "r²SCAN single point (20 atoms, 112 k-points): 9 s on 16 vCPUs (AMD EPYC).", "r²SCAN single point with band energies, 2 runs (20 atoms, 30 k-points): 9 s (bands at 48 k-points) and 10 s (bands at 83 k-points) on 16 vCPUs (AMD EPYC).", "r²SCAN single point with band energies (20 atoms, 30 k-points, bands at 20 k-points): 17 s on 4 vCPUs (AMD EPYC).", "r²SCAN+SOC single point with band energies, 8 runs (20 atoms, 30 k-points): from 34 s (bands at 50 k-points) to 6.8 min (bands at 199 k-points) on 16 vCPUs, summing to 23 min.", "BoltzTraP2, band interpolation and Boltzmann transport, 3 runs (20 atoms, 15 bands): from 17 s (656 irreducible k-points) to 41 s (1,224 irreducible k-points) on 4 vCPUs, summing to 93 s.", "Together these used 6.3 vCPU-hours."]}}